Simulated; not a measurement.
{"formula": "PdAlCrO6", "space_group": "P4_2nm", "property": "electronic permittivity and Born charges", "method": {"name": "HSE06 perturbation theory, with the ions held, on the structure from r²SCAN, in its magnetic order", "program": "dft", "known_error": "In our tests of HSE06 on 15 magnetic insulators, beside four in which it gave no value or didn't finish, the electronic permittivity was typically 6% from the measured one, and no crystal's mean error was much over 10%, except in two compounds of Eu, whose values were 20 and 51% too high."}, "notes": ["The indices and the reflectance, at normal incidence, hold well below the gap and above the vibrations, and the polarisability is by Clausius and Mossotti's relation. A single permittivity is a mean over directions, and the single index and the reflectance follow from the mean electronic permittivity. The principal indices are listed lowest first, and the birefringence is their spread.", "Tensors have x along a and y in the plane of a and b, and a Born tensor is that of the atom at its site's listed position, with a row for each direction of the field. An element's sites are numbered in the structure's order.", "The structure's stability wasn't tested in HSE06.", "The remaining notes are on the crystal's structure and ground state.", "r²SCAN can choose the wrong magnetic order, or give one to a crystal that really has none."], "caution": "Some of these results are doubtful; see the notes after them.", "values": {"electronic_permittivity": 11.0, "refractive_index": 3.32, "principal_refractive_indices": [3.237, 3.237, 3.481], "birefringence": 0.244, "reflectance_below_the_gap": 0.288, "electronic_polarisability_Å3_per_formula_unit": 15.8, "electronic_permittivity_tensor": [[10.5, 0, 0], [0, 10.5, 0], [0, 0, 12.1]], "born_charges_e": [{"site": "Pd", "mean": 4.02, "tensor": [[3.51, -0.95, 0], [-0.95, 3.51, 0], [0, 0, 5.03]]}, {"site": "Al", "mean": 3.83, "tensor": [[3.66, -1.12, 0], [-1.12, 3.66, 0], [0, 0, 4.16]]}, {"site": "Cr", "mean": 7.76, "tensor": [[7.57, -1.82, 0], [-1.82, 7.57, 0], [0, 0, 8.13]]}, {"site": "O1", "mean": -2.6, "tensor": [[-2.64, -1.47, 1.35], [-1.47, -2.64, 1.35], [0.29, 0.29, -2.54]]}, {"site": "O2", "mean": -2.76, "tensor": [[-2.92, -1.72, 0.1], [-1.72, -2.92, 0.1], [-1.15, -1.15, -2.42]]}, {"site": "O3", "mean": -2.44, "tensor": [[-1.81, -0.8, -0.07], [-0.8, -1.81, -0.07], [-0.79, -0.79, -3.69]]}]}, "structure": {"cell": {"a": 4.425, "c": 8.781}, "sites": [["Pd", "2a", 0, 0, 0], ["Al", "2a", 0, 0, 0.3319], ["Cr", "2a", 0, 0, 0.6645], ["O", "4c", 0.1863, 0.1863, 0.5001], ["O", "4c", 0.2014, 0.2014, 0.1737], ["O", "4c", 0.1974, 0.1974, 0.8233]], "relaxed_in": "r²SCAN", "starting_structure": "a calculated one from the Alexandria database"}, "ground_state": {"method": "r²SCAN", "program": "dft", "energy_above_hull_meV_per_atom": 51, "magnetic_order": "antiferromagnetic"}, "notes_on_the_results": {"notes": ["Where the gap without exact exchange is narrow or closed, as it is here, HSE06's electronic permittivity can be far off.", "The remaining notes are on the crystal's structure and ground state.", "Without a U, the gap in r²SCAN of a compound with moments on an open d shell can be several times too narrow."]}, "run_times": {"this_property": ["HSE06 single point (18 atoms, 75 k-points, spin-polarised): 39 s on 16 vCPUs (AMD EPYC).", "HSE06 DFPT permittivity and Born charges with their ground state (18 atoms, 75 k-points, 600-point k-mesh for the field's response in a reduced basis, 18-point k-mesh for the exact exchange in that response, spin-polarised): 48 min on 32 vCPUs (Intel Xeon).", "Together these used 26 vCPU-hours."]}}